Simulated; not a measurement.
{"subject": "Diffusion of Sn along the Σ7 (321)[-111] symmetric tilt boundary of Ir (fcc)", "series": ["Solutes and the host's own atoms diffusing along the Σ7 (321)[-111] symmetric tilt boundary of Ir (fcc), in which the moving element changes", "Diffusion of Sn along grain boundaries of Ir (fcc), in which the boundary changes", "Diffusion of Sn along the Σ7 (321)[-111] symmetric tilt boundary of metals, in which the host changes"], "method": "Plane-wave PAW r²SCAN, at a cutoff of 570 eV, with no spin–orbit coupling, zero-point energy, tunnelling or entropy. The periodic cell has 144 sites and one defect, 8.6 Å from its images. Its size is fixed, as are the atoms at its second boundary, 12.6 Å away. The perfect crystal's cell has 108 sites, and meshes that are about as dense. A learned potential proposed the defect's forms and the hops between them, some of several atoms at once, within about 4.5 Å of the boundary. An optimiser of ours then relaxed on r²SCAN's forces the forms that might be lowest, and the forms and saddles of the lowest routes, aiming at 0.03 eV/Å, on 5 k-points and with a Gaussian smearing of 0.25 eV. Those runs had no spin. It passed by those of the host's hops that the potential, corrected by the case's DFT results, put about 0.3 eV or more under their route's top. Hops in which atoms pass from site to site in a ring round the cell were left out. Each relaxed hop was traced from end to end, in steps that move no atom by more than about 1 Å, so a short one may have no points but its ends and its top. No frequencies were calculated. Each energy is a single point on 29 k-points, with a search for lower electronic states, extrapolated from a smearing of 0.15 eV. There the program solves a few k-points and interpolates to the rest, and the search's trials take a coarser mesh. The other methods are such single points on r²SCAN's deciding structures, on 29 k-points, scaled to their own volume of Ir: PBEsol (330 eV, lengths × 0.9959) and RPBE (330 eV, lengths × 1.011). Lengths, charges and moments are r²SCAN's. A route is a chain of hops that carries Sn on without end, at least partly along the named direction, and its migration barrier is its highest point over that defect's lowest form. A guest and its vacancy or extra atom travel together, within about half the cell's width, so routes on which they part are left out. Each activation energy counts from the lowest state in its own cell, so where the boundary binds the mover it can have a higher one than the crystal and still carry more. An activation energy adds the cost of forming that defect from the lowest state of Sn in the same cell, with the host's atoms taken from or given to the perfect crystal.", "known_errors": "In random cases without a gap, a second search, twice as hard and on another potential, changed the easiest direction's value by 0.03 eV on average (2% of the mean value), and by over 0.1 eV in 4 of 32, and the other direction's by 0.02 eV on average (1% of the mean value), and by over 0.1 eV in 3 of 32. In tests, mostly of metals' grain boundaries, a new search in a cell of about twice the area changed the easiest direction's value by 0.15 eV on average (8% of the mean value), and by over 0.1 eV in 7 of 12, and the other direction's by 0.13 eV on average (6% of the mean value), and by over 0.1 eV in 3 of 11. One ordered boundary or interface at 0 K isn't a real one, which is more disordered and has many routes.", "lab_check": "This sort missed its lab check, of activation energies in metals. Differences between guests in one metal were off by 0.41 eV, or 148% of their measured size. Differences between metals' self-diffusion were off by 0.50 eV, or 54% of their measured size. Most guests' measurements are of the triple product, which includes segregation, and were compared with the route's top over the guest in the perfect crystal. The median of three of our higher-energy boundaries stood for a polycrystal. Each was taken in its easiest direction, though a real polycrystal needs the harder ones too.", "clean_boundary": {"method": "r²SCAN", "crystal": "fcc", "sigma": 7, "disorientation_deg": 38.21, "energy_J_m2": 1.521, "excess_volume_A": 0.28, "work_of_separation_J_m2": 4.77, "roomiest_hole_radius_A": 2.17, "roomiest_hole_radius_in_the_bulk_A": 1.92, "repeat_in_coincidence_cells": 1, "found_by": "A search of 1,725 trials on interatomic potentials, ranked by the learned PET-MAD, varied the grains' slide, the boundary's number of atoms and its repeat, at the crystal's composition. r²SCAN relaxed the lowest candidates, and this is the lowest of those that ended soundly, or the simplest that ties with it."}, "in_the_perfect_crystal": [{"defect": "Sn on a site", "searched": {"PET-MAD": {"starts": 5, "forms": 1}, "r²SCAN": {"forms": 1}}, "forms": [{"form": "A", "Sn": {"neighbours_A": {"Ir": [2.76, 2.76, 2.76, 2.76, 2.76, 2.76, 2.76, 2.76, 2.76, 2.76, 2.76, 2.76]}, "next_atom_beyond_those_A": 3.84, "Voronoi_volume_A3": 14.9, "from_the_nearest_Ir_site_A": 0.0, "Bader_charge_e": 1.2}, "over_the_lowest_form_eV": {"r²SCAN": 0.0}}], "lowest_form_over_the_lowest_state_of_Sn_here_eV": {"r²SCAN": 0.0, "PBEsol": 0.0, "RPBE": 0.0}}, {"defect": "Sn in place of Ir, with one Ir vacancy", "searched": {"PET-MAD": {"starts": 20, "forms": 4, "paths": 8}, "r²SCAN": {"forms": 2, "paths": 2}}, "forms": [{"form": "A", "Sn": {"neighbours_A": {"Ir": [2.68, 2.68, 2.68, 2.68, 2.76, 2.76, 2.85, 2.85, 2.85, 2.85, 2.92]}, "next_atom_beyond_those_A": 3.67, "Voronoi_volume_A3": 16.5, "from_the_nearest_Ir_site_A": 0.2, "Bader_charge_e": 1.15}, "emptiest_Ir_site_before_it_was_emptied": {"neighbours_A": {"Ir": [2.72, 2.72, 2.72, 2.72, 2.72, 2.72, 2.72, 2.72, 2.72, 2.72, 2.72, 2.72]}, "next_atom_beyond_those_A": 3.84, "Voronoi_volume_A3": 14.2}, "nearest_atom_to_that_site_now_A": 2.52, "Sn_to_that_A": 2.52, "over_the_lowest_form_eV": {"r²SCAN": 0.0}}, {"form": "B", "Sn": {"neighbours_A": {"Ir": [2.75, 2.76, 2.76, 2.76, 2.76, 2.77, 2.77, 2.77, 2.77, 2.77, 2.78, 2.78]}, "next_atom_beyond_those_A": 3.83, "Voronoi_volume_A3": 15.0, "from_the_nearest_Ir_site_A": 0.01, "Bader_charge_e": 1.18}, "emptiest_Ir_site_before_it_was_emptied": {"neighbours_A": {"Ir": [2.72, 2.72, 2.72, 2.72, 2.72, 2.72, 2.72, 2.72, 2.72, 2.72, 2.72, 2.72]}, "next_atom_beyond_those_A": 3.84, "Voronoi_volume_A3": 14.2}, "nearest_atom_to_that_site_now_A": 2.64, "Sn_to_that_A": 4.7, "over_the_lowest_form_eV": {"r²SCAN": 0.46}}], "lowest_form_over_the_lowest_state_of_Sn_here_eV": {"r²SCAN": 1.21, "PBEsol": 1.41, "RPBE": 1.12}, "main_hops": [{"hop": 1, "between_forms": ["A", "A"], "atoms_that_move_A": [["Sn", 2.32]], "Sn_at_the_top": {"neighbours_A": {"Ir": [2.5, 2.51, 2.51, 2.51]}, "next_atom_beyond_those_A": 3.02, "Voronoi_volume_A3": 18.4, "Bader_charge_e": 1.15}, "top_over_its_two_ends_eV": {"r²SCAN": [0.81, 0.81]}, "top_over_the_lowest_form_eV": {"r²SCAN": 0.81}}, {"hop": 2, "between_forms": ["A", "B"], "atoms_that_move_A": [["Ir", 2.61]], "Ir_at_the_top": {"neighbours_A": {"Ir": [2.48, 2.49, 2.49, 2.5, 2.87, 2.91, 2.94, 2.95]}, "next_atom_beyond_those_A": 3.42, "Voronoi_volume_A3": 17.7, "Bader_charge_e": 0.06}, "top_over_its_two_ends_eV": {"r²SCAN": [2.67, 2.21]}, "top_over_the_lowest_form_eV": {"r²SCAN": 2.67}}], "lowest_route_in_any_direction": {"hops_in_a_repeat": 7, "repeat_A": 2.72, "highest_hop": 2, "migration_barrier_eV": {"r²SCAN": 2.67, "PBEsol": 2.8, "RPBE": 2.5}}}, {"defect": "Sn as an interstitial, or on a site beside an interstitial Ir atom", "not_calculated": "The learned potential put this defect's forms, and any routes that it found, over 1 eV above another's."}], "at_the_boundary": [{"defect": "Sn on a site", "searched": {"PET-MAD": {"starts": 24, "forms": 8}, "r²SCAN": {"forms": 1}}, "forms": [{"form": "A", "Sn": {"height_A": 0.73, "neighbours_A": {"Ir": [2.57, 2.59, 2.66, 2.71, 2.76, 2.77, 2.89, 2.99, 3.08, 3.13, 3.14]}, "next_atom_beyond_those_A": 3.47, "Voronoi_volume_A3": 16.8, "from_the_nearest_Ir_site_A": 0.2, "Bader_charge_e": 1.14}, "over_the_lowest_form_eV": {"r²SCAN": 0.0}}], "lowest_form_over_the_lowest_state_of_Sn_here_eV": {"r²SCAN": 0.0, "PBEsol": 0.0, "RPBE": 0.0}}, {"defect": "Sn in place of Ir, with one Ir vacancy", "searched": {"PET-MAD": {"starts": 289, "forms": 292, "paths": 1348}, "r²SCAN": {"forms": 44, "paths": 35, "further_tops_looked_at": 25}}, "forms": [{"form": "A", "Sn": {"height_A": 0.18, "neighbours_A": {"Ir": [2.78, 2.78, 2.78, 2.79, 2.82, 2.83, 2.86, 2.86, 3.02]}, "next_atom_beyond_those_A": 3.39, "Voronoi_volume_A3": 18.9, "from_the_nearest_Ir_site_A": 0.95, "Bader_charge_e": 1.07}, "emptiest_Ir_site_before_it_was_emptied": {"height_A": 0.54, "neighbours_A": {"Ir": [2.52, 2.55, 2.58, 2.6, 2.63, 2.64, 2.66, 2.68, 2.73]}, "next_atom_beyond_those_A": 3.5, "Voronoi_volume_A3": 14.7}, "nearest_atom_to_that_site_now_A": 1.65, "Sn_to_that_A": 1.65, "over_the_lowest_form_eV": {"r²SCAN": 0.0}}, {"form": "B", "Sn": {"height_A": 0.63, "neighbours_A": {"Ir": [2.57, 2.65, 2.69, 2.71, 2.8, 2.84]}, "next_atom_beyond_those_A": 3.24, "Voronoi_volume_A3": 19.1, "from_the_nearest_Ir_site_A": 0.5, "Bader_charge_e": 1.06}, "emptiest_Ir_site_before_it_was_emptied": {"height_A": 0.54, "neighbours_A": {"Ir": [2.52, 2.55, 2.58, 2.6, 2.63, 2.64, 2.66, 2.68, 2.73]}, "next_atom_beyond_those_A": 3.5, "Voronoi_volume_A3": 14.7}, "nearest_atom_to_that_site_now_A": 2.1, "Sn_to_that_A": 2.1, "over_the_lowest_form_eV": {"r²SCAN": 0.1}}, {"form": "C", "Sn": {"height_A": 0.58, "neighbours_A": {"Ir": [2.54, 2.59, 2.69, 2.79, 2.81, 2.95, 2.98, 3.06, 3.1]}, "next_atom_beyond_those_A": 3.4, "Voronoi_volume_A3": 18.6, "from_the_nearest_Ir_site_A": 0.72, "Bader_charge_e": 1.05}, "emptiest_Ir_site_before_it_was_emptied": {"height_A": 0.54, "neighbours_A": {"Ir": [2.52, 2.55, 2.58, 2.6, 2.63, 2.64, 2.66, 2.68, 2.73]}, "next_atom_beyond_those_A": 3.5, "Voronoi_volume_A3": 14.7}, "nearest_atom_to_that_site_now_A": 2.02, "Sn_to_that_A": 2.02, "over_the_lowest_form_eV": {"r²SCAN": 0.24}}, {"form": "D", "Sn": {"height_A": 2.06, "neighbours_A": {"Ir": [2.56, 2.67, 2.67, 2.72, 2.82, 2.84, 2.9, 3.0, 3.07, 3.08, 3.1]}, "next_atom_beyond_those_A": 3.68, "Voronoi_volume_A3": 17.5, "from_the_nearest_Ir_site_A": 0.43, "Bader_charge_e": 1.08}, "emptiest_Ir_site_before_it_was_emptied": {"height_A": 0.54, "neighbours_A": {"Ir": [2.52, 2.55, 2.58, 2.6, 2.63, 2.64, 2.66, 2.68, 2.73]}, "next_atom_beyond_those_A": 3.5, "Voronoi_volume_A3": 14.7}, "nearest_atom_to_that_site_now_A": 2.25, "Sn_to_that_A": 2.25, "over_the_lowest_form_eV": {"r²SCAN": 0.78}}, {"form": "E", "Sn": {"height_A": 1.81, "neighbours_A": {"Ir": [2.62, 2.69, 2.76, 2.77, 2.79, 2.84, 2.85, 2.89, 2.92, 2.95, 3.21]}, "next_atom_beyond_those_A": 3.55, "Voronoi_volume_A3": 17.5, "from_the_nearest_Ir_site_A": 0.22, "Bader_charge_e": 1.1}, "emptiest_Ir_site_before_it_was_emptied": {"height_A": 1.4, "neighbours_A": {"Ir": [2.58, 2.66, 2.66, 2.69, 2.72, 2.72, 2.75, 2.77, 2.77, 2.79, 2.95]}, "next_atom_beyond_those_A": 3.64, "Voronoi_volume_A3": 15.2}, "nearest_atom_to_that_site_now_A": 2.48, "Sn_to_that_A": 2.59, "over_the_lowest_form_eV": {"r²SCAN": 1.04}}, {"form": "F", "Sn": {"height_A": 0.48, "neighbours_A": {"Ir": [2.62, 2.64, 2.66, 2.67, 2.68, 2.71, 2.71, 2.75, 2.93, 3.22]}, "next_atom_beyond_those_A": 3.6, "Voronoi_volume_A3": 15.9, "from_the_nearest_Ir_site_A": 0.21, "Bader_charge_e": 1.06}, "emptiest_Ir_site_before_it_was_emptied": {"height_A": 0.54, "neighbours_A": {"Ir": [2.52, 2.55, 2.58, 2.6, 2.63, 2.64, 2.66, 2.68, 2.73]}, "next_atom_beyond_those_A": 3.5, "Voronoi_volume_A3": 14.7}, "nearest_atom_to_that_site_now_A": 2.12, "Sn_to_that_A": 4.63, "over_the_lowest_form_eV": {"r²SCAN": 1.19}}, {"form": "G", "Sn": {"height_A": 1.4, "neighbours_A": {"Ir": [2.57, 2.67, 2.74, 2.77, 2.78, 2.79, 2.92, 2.93, 2.94, 2.95]}, "next_atom_beyond_those_A": 3.69, "Voronoi_volume_A3": 17.9, "from_the_nearest_Ir_site_A": 0.15, "Bader_charge_e": 1.0}, "emptiest_Ir_site_before_it_was_emptied": {"height_A": 1.96, "neighbours_A": {"Ir": [2.66, 2.68, 2.69, 2.7, 2.7, 2.71, 2.72, 2.72, 2.73, 2.77, 2.93]}, "next_atom_beyond_those_A": 3.29, "Voronoi_volume_A3": 15.1}, "nearest_atom_to_that_site_now_A": 2.61, "Sn_to_that_A": 2.63, "over_the_lowest_form_eV": {"r²SCAN": 1.3}}, {"form": "H", "Sn": {"height_A": 2.3, "neighbours_A": {"Ir": [2.65, 2.68, 2.68, 2.71, 2.74, 2.79, 2.81, 2.81, 2.82, 2.85, 2.91]}, "next_atom_beyond_those_A": 3.71, "Voronoi_volume_A3": 16.0, "from_the_nearest_Ir_site_A": 0.2, "Bader_charge_e": 1.13}, "emptiest_Ir_site_before_it_was_emptied": {"height_A": 0.89, "neighbours_A": {"Ir": [2.52, 2.55, 2.64, 2.64, 2.64, 2.72, 2.79, 2.8, 2.93, 2.95]}, "next_atom_beyond_those_A": 3.29, "Voronoi_volume_A3": 15.6}, "nearest_atom_to_that_site_now_A": 2.4, "Sn_to_that_A": 3.42, "over_the_lowest_form_eV": {"r²SCAN": 1.43}}], "lowest_form_over_the_lowest_state_of_Sn_here_eV": {"r²SCAN": 0.56, "PBEsol": 0.62, "RPBE": 0.49}, "main_hops": [{"hop": 1, "between_forms": ["C", "F"], "atoms_that_move_A": [["Ir", 2.05], ["Sn", 1.9]], "Sn_at_the_top": {"height_A": 0.47, "neighbours_A": {"Ir": [2.55, 2.59, 2.62, 2.66, 2.8, 2.85, 2.92, 2.92, 3.03, 3.18]}, "next_atom_beyond_those_A": 3.33, "Voronoi_volume_A3": 16.8, "Bader_charge_e": 1.08}, "top_over_its_two_ends_eV": {"r²SCAN": [1.66, 0.71]}, "top_over_the_lowest_form_eV": {"r²SCAN": 1.89}}, {"hop": 2, "between_forms": ["G", "E"], "atoms_that_move_A": [["Sn", 2.45]], "Sn_at_the_top": {"height_A": 1.72, "neighbours_A": {"Ir": [2.46, 2.46, 2.53, 2.76, 2.96, 3.02]}, "next_atom_beyond_those_A": 3.42, "Voronoi_volume_A3": 20.0, "Bader_charge_e": 1.07}, "top_over_its_two_ends_eV": {"r²SCAN": [0.68, 0.93]}, "top_over_the_lowest_form_eV": {"r²SCAN": 1.98}}, {"hop": 3, "between_forms": ["H", "D"], "atoms_that_move_A": [["Ir", 2.24]], "Ir_at_the_top": {"height_A": 0.08, "neighbours_A": {"Ir": [2.58, 2.6, 2.74, 2.78, 2.87, 2.88, 3.04, 3.24], "Sn": [2.65]}, "next_atom_beyond_those_A": 3.29, "Voronoi_volume_A3": 18.3, "Bader_charge_e": -0.11}, "top_over_its_two_ends_eV": {"r²SCAN": [0.63, 1.29]}, "top_over_the_lowest_form_eV": {"r²SCAN": 2.07}}, {"hop": 4, "between_forms": ["one that isn't listed", "one that isn't listed"], "atoms_that_move_A": [["Ir", 2.61], ["Ir", 0.88]], "Ir_at_the_top": {"height_A": 0.88, "neighbours_A": {"Ir": [2.52, 2.58, 2.59, 2.62, 2.84, 2.89, 2.9, 3.16], "Sn": [2.57]}, "next_atom_beyond_those_A": 3.35, "Voronoi_volume_A3": 16.5, "Bader_charge_e": -0.14}, "top_over_the_lowest_form_eV": {"r²SCAN": 2.07}}, {"hop": 5, "between_forms": ["H", "one that isn't listed"], "atoms_that_move_A": [["Ir", 2.36]], "Ir_at_the_top": {"height_A": 0.57, "neighbours_A": {"Ir": [2.46, 2.55, 2.6, 2.63, 2.69, 2.91, 3.09, 3.09]}, "next_atom_beyond_those_A": 3.17, "Voronoi_volume_A3": 17.8, "Bader_charge_e": 0.02}, "top_over_the_lowest_form_eV": {"r²SCAN": 2.07}}, {"hop": 6, "between_forms": ["D", "one that isn't listed"], "atoms_that_move_A": [["Ir", 2.7]], "Ir_at_the_top": {"height_A": 0.5, "neighbours_A": {"Sn": [2.51], "Ir": [2.55, 2.58, 2.58, 2.7, 2.83]}, "next_atom_beyond_those_A": 3.12, "Voronoi_volume_A3": 17.8, "Bader_charge_e": -0.16}, "top_over_the_lowest_form_eV": {"r²SCAN": 2.09}}], "lowest_route_along_[-111]": {"hops_in_a_repeat": 18, "repeat_A": {"[-111]": 6.66, "[1-45]": 0.0}, "highest_hop": 1, "migration_barrier_eV": {"r²SCAN": 1.89, "PBEsol": 1.88, "RPBE": 1.74}}, "lowest_route_along_[1-45]": {"hops_in_a_repeat": 36, "repeat_A": {"[-111]": 2.22, "[1-45]": 4.15}, "highest_hop": 6, "migration_barrier_eV": {"r²SCAN": 2.09, "PBEsol": 2.17, "RPBE": 1.98}}}, {"defect": "Sn as an interstitial, or on a site beside an interstitial Ir atom", "not_calculated": "The learned potential put this defect's forms, and any routes that it found, over 1 eV above another's."}], "result": {"in the perfect crystal": {"carried_in_r²SCAN_by": "Sn in place of Ir, with one Ir vacancy", "activation_energy_eV": {"r²SCAN": 3.88, "PBEsol": 4.21, "RPBE": 3.62}}, "along [-111]": {"carried_in_r²SCAN_by": "Sn in place of Ir, with one Ir vacancy", "activation_energy_eV": {"r²SCAN": 2.46, "PBEsol": 2.5, "RPBE": 2.23}}, "along [1-45]": {"carried_in_r²SCAN_by": "Sn in place of Ir, with one Ir vacancy", "activation_energy_eV": {"r²SCAN": 2.65, "PBEsol": 2.79, "RPBE": 2.47}}, "segregation_energy_eV_negative_if_bound": {"r²SCAN": -0.78, "PBEsol": -0.87, "RPBE": -0.8}, "easiest_top_over_the_lowest_state_in_the_perfect_crystal_eV": {"r²SCAN": 1.67, "PBEsol": 1.63, "RPBE": 1.43}, "easiest_direction_less_the_perfect_crystal_eV": {"r²SCAN": -1.42, "PBEsol": -1.71, "RPBE": -1.39}, "agreement": "The methods agree on the sign. In r²SCAN, PBEsol and RPBE the activation energy is lower along the boundary. They span 0.32 eV, or 19% of the largest.", "with_the_segregation_energy_counted": {"about": "That difference plus the segregation energy is the change in the activation energy of the flux of Sn, while it's dilute and in equilibrium with the perfect crystal. A strongly bound one soon fills its sites, and then gains less.", "easiest_direction_less_the_perfect_crystal_eV": {"r²SCAN": -2.21, "PBEsol": -2.58, "RPBE": -2.19}, "agreement": "The methods agree on the sign. In r²SCAN, PBEsol and RPBE that flux has a lower activation energy along the boundary. They span 0.39 eV, or 15% of the largest."}, "log10_rates": {"about": "The common logarithm of (kT/h) exp(−E/kT), per second, with that activation energy as E. The prefactor is assumed, and entropies and correlation are left out, so it may be off by a few powers of ten.", "at_100_C": {"easiest direction": {"r²SCAN": -20.3, "PBEsol": -20.9, "RPBE": -17.2, "spread": 3.7}, "perfect crystal": {"r²SCAN": -39.5, "PBEsol": -44.0, "RPBE": -36.0, "spread": 8.0}}, "at_400_C": {"easiest direction": {"r²SCAN": -5.3, "PBEsol": -5.6, "RPBE": -3.5, "spread": 2.1}, "perfect crystal": {"r²SCAN": -15.9, "PBEsol": -18.4, "RPBE": -14.0, "spread": 4.4}}}}, "structures": {"of": "Sn in place of Ir, with one Ir vacancy, at the boundary, relaxed in r²SCAN", "cell_A": [[8.8796, -4.1531, 0.0], [2.2199, 8.3061, 0.0], [0.0, 0.0, 25.2326]], "boundary_at_z_A": 12.62, "symbols": "Ir Ir Ir Ir Ir Ir Ir Ir Ir Ir Ir Ir Ir Ir Ir Ir Ir Ir Ir Ir Ir Ir Ir Ir Ir Ir Ir Ir Ir Ir Ir Ir Ir Ir Ir Ir Ir Ir Ir Ir Ir Ir Ir Ir Ir Ir Ir Ir Ir Ir Ir Ir Ir Ir Ir Ir Ir Ir Ir Ir Ir Ir Ir Ir Ir Ir Ir Ir Ir Ir Ir Ir Ir Ir Ir Ir Ir Ir Ir Ir Ir Ir Ir Ir Ir Ir Ir Ir Ir Ir Ir Ir Ir Ir Ir Ir Ir Ir Ir Ir Ir Ir Ir Ir Ir Ir Ir Ir Ir Ir Ir Ir Ir Ir Ir Ir Ir Ir Ir Ir Ir Ir Ir Ir Ir Ir Ir Ir Ir Ir Ir Ir Ir Ir Ir Ir Ir Ir Ir Ir Ir Ir Sn", "lowest_form_A": [[1.6, 5.79, 0.54], [1.78, 3.28, 0.89], [-0.57, 4.53, 1.4], [-0.59, 1.93, 1.96], [0.52, 6.08, 23.27], [2.76, 4.53, 23.83], [-1.55, 3.28, 24.35], [0.5, 1.64, 24.7], [8.26, 5.79, 0.54], [8.44, 3.28, 0.89], [6.08, 4.53, 1.4], [6.07, 1.93, 1.96], [7.18, 6.08, 23.27], [9.41, 4.53, 23.83], [5.11, 3.28, 24.35], [7.15, 1.64, 24.7], [6.04, 9.94, 0.54], [6.22, 7.43, 0.89], [3.86, 8.68, 1.4], [3.85, 6.08, 1.96], [4.96, 10.23, 23.27], [7.19, 8.68, 23.83], [2.89, 7.43, 24.35], [4.93, 5.79, 24.7], [1.67, 7.57, 2.47], [1.66, 4.89, 2.98], [1.66, 2.22, 3.48], [-0.55, 3.72, 4.0], [3.89, 5.2, 4.51], [1.68, 6.68, 5.04], [1.68, 4.0, 5.56], [-0.55, 5.49, 6.03], [-0.54, 2.84, 6.58], [3.89, 4.32, 7.07], [1.68, 5.8, 7.57], [1.69, 3.14, 8.12], [-0.54, 4.61, 8.62], [-0.52, 1.95, 9.15], [1.71, 7.57, 9.64], [1.68, 4.91, 10.12], [1.72, 2.27, 10.68], [-0.52, 3.79, 11.21], [1.83, 6.63, 12.06], [0.6, 2.5, 13.14], [0.45, 5.03, 13.5], [2.75, 3.68, 14.12], [2.72, 6.34, 14.59], [0.58, 0.7, 15.05], [0.55, 3.39, 15.59], [0.51, 6.06, 16.1], [2.76, 4.6, 16.63], [-1.68, 3.1, 17.11], [0.54, 1.62, 17.65], [0.54, 4.3, 18.17], [2.77, 2.82, 18.66], [2.76, 5.48, 19.2], [-1.68, 3.98, 19.67], [0.55, 2.51, 20.18], [0.54, 5.18, 20.72], [2.77, 3.7, 21.23], [2.76, 6.37, 21.76], [0.54, 0.73, 22.26], [0.55, 3.41, 22.75], [8.33, 7.57, 2.47], [8.32, 4.89, 2.98], [8.32, 2.22, 3.47], [6.11, 3.72, 4.0], [10.55, 5.2, 4.51], [8.34, 6.68, 5.05], [8.34, 4.0, 5.55], [6.1, 5.5, 6.04], [6.12, 2.84, 6.59], [10.55, 4.32, 7.07], [8.33, 5.8, 7.58], [8.35, 3.12, 8.12], [6.11, 4.61, 8.63], [6.13, 1.95, 9.15], [8.36, 7.6, 9.64], [8.34, 4.91, 10.14], [8.39, 2.25, 10.68], [6.14, 3.76, 11.18], [10.43, 5.0, 11.74], [8.4, 6.68, 12.08], [7.27, 2.52, 13.15], [7.09, 5.07, 13.51], [9.45, 3.75, 13.99], [9.45, 6.36, 14.56], [7.18, 0.72, 15.06], [7.2, 3.42, 15.58], [7.19, 6.08, 16.07], [9.42, 4.58, 16.59], [4.98, 3.11, 17.11], [7.2, 1.63, 17.64], [7.2, 4.31, 18.16], [9.43, 2.82, 18.65], [9.41, 5.47, 19.18], [4.99, 3.99, 19.68], [7.21, 2.51, 20.18], [7.2, 5.19, 20.72], [9.43, 3.7, 21.23], [9.42, 6.37, 21.75], [7.2, 0.73, 22.26], [7.22, 3.41, 22.76], [6.11, 11.72, 2.48], [6.1, 9.04, 2.98], [6.1, 6.38, 3.48], [3.89, 7.86, 4.01], [8.33, 9.35, 4.51], [6.12, 10.83, 5.05], [6.12, 8.17, 5.57], [3.89, 9.64, 6.04], [3.91, 6.99, 6.58], [8.35, 8.48, 7.08], [6.12, 9.96, 7.59], [6.12, 7.29, 8.12], [3.9, 8.77, 8.63], [3.92, 6.1, 9.14], [6.11, 11.76, 9.67], [6.11, 9.07, 10.17], [6.16, 6.39, 10.64], [3.97, 7.95, 11.26], [8.19, 9.18, 11.76], [6.15, 10.88, 12.11], [4.87, 9.05, 13.42], [7.19, 7.89, 14.01], [7.23, 10.51, 14.56], [4.98, 4.91, 15.09], [4.98, 7.55, 15.54], [4.99, 10.22, 16.11], [7.19, 8.73, 16.59], [2.76, 7.25, 17.12], [4.97, 5.79, 17.66], [4.98, 8.45, 18.15], [7.2, 6.97, 18.64], [7.2, 9.63, 19.18], [2.77, 8.14, 19.68], [4.99, 6.66, 20.19], [4.98, 9.33, 20.71], [7.21, 7.86, 21.23], [7.2, 10.52, 21.75], [4.98, 4.88, 22.26], [5.0, 7.56, 22.76], [4.29, 5.4, 12.44]], "top_of_the_easiest_route_A": [[1.6, 5.79, 0.54], [1.78, 3.28, 0.89], [-0.57, 4.53, 1.4], [-0.59, 1.93, 1.96], [0.52, 6.08, 23.27], [2.76, 4.53, 23.83], [-1.55, 3.28, 24.35], [0.5, 1.64, 24.7], [8.26, 5.79, 0.54], [8.44, 3.28, 0.89], [6.08, 4.53, 1.4], [6.07, 1.93, 1.96], [7.18, 6.08, 23.27], [9.41, 4.53, 23.83], [5.11, 3.28, 24.35], [7.15, 1.64, 24.7], [6.04, 9.94, 0.54], [6.22, 7.43, 0.89], [3.86, 8.68, 1.4], [3.85, 6.08, 1.96], [4.96, 10.23, 23.27], [7.19, 8.68, 23.83], [2.89, 7.43, 24.35], [4.93, 5.79, 24.7], [1.68, 7.57, 2.47], [1.67, 4.89, 2.98], [1.67, 2.23, 3.47], [-0.53, 3.72, 4.0], [3.91, 5.21, 4.51], [1.69, 6.69, 5.04], [1.7, 4.01, 5.55], [-0.53, 5.51, 6.04], [-0.51, 2.85, 6.58], [3.92, 4.35, 7.07], [1.7, 5.81, 7.57], [1.73, 3.12, 8.1], [-0.52, 4.63, 8.62], [-0.46, 1.98, 9.19], [1.73, 7.6, 9.62], [1.72, 4.88, 10.08], [1.83, 2.32, 10.76], [-0.54, 3.84, 11.2], [0.53, 2.49, 13.1], [0.38, 5.07, 13.49], [2.64, 3.64, 14.19], [2.77, 6.32, 14.7], [0.54, 0.7, 15.04], [0.44, 3.38, 15.59], [0.5, 6.05, 16.09], [2.72, 4.55, 16.66], [-1.73, 3.08, 17.12], [0.51, 1.61, 17.64], [0.51, 4.28, 18.16], [2.75, 2.79, 18.66], [2.73, 5.46, 19.2], [-1.7, 3.97, 19.68], [0.53, 2.49, 20.19], [0.53, 5.18, 20.72], [2.76, 3.69, 21.23], [2.75, 6.36, 21.77], [0.53, 0.72, 22.26], [0.55, 3.4, 22.75], [8.34, 7.57, 2.47], [8.33, 4.9, 2.98], [8.33, 2.23, 3.47], [6.13, 3.73, 4.0], [10.57, 5.2, 4.52], [8.36, 6.69, 5.05], [8.36, 4.02, 5.56], [6.14, 5.52, 6.05], [6.15, 2.86, 6.58], [10.58, 4.34, 7.08], [8.38, 5.82, 7.59], [8.38, 3.14, 8.12], [6.16, 4.64, 8.63], [6.16, 1.97, 9.17], [8.39, 7.62, 9.66], [8.39, 4.92, 10.14], [8.4, 2.27, 10.69], [6.19, 3.81, 11.19], [10.36, 4.8, 11.85], [8.43, 6.65, 12.08], [7.24, 2.52, 13.13], [7.1, 5.04, 13.52], [9.43, 3.69, 14.01], [9.4, 6.33, 14.56], [7.12, 0.71, 15.07], [7.17, 3.38, 15.58], [7.16, 6.06, 16.08], [9.4, 4.56, 16.58], [4.96, 3.08, 17.1], [7.16, 1.61, 17.65], [7.18, 4.28, 18.15], [9.41, 2.8, 18.65], [9.39, 5.46, 19.18], [4.97, 3.97, 19.66], [7.2, 2.5, 20.18], [7.19, 5.18, 20.71], [9.42, 3.7, 21.23], [9.41, 6.36, 21.75], [7.19, 0.73, 22.25], [7.21, 3.41, 22.76], [6.12, 11.73, 2.47], [6.11, 9.05, 2.98], [6.11, 6.38, 3.48], [3.9, 7.87, 4.01], [8.35, 9.36, 4.51], [6.14, 10.84, 5.04], [6.14, 8.18, 5.55], [3.91, 9.66, 6.03], [3.92, 7.01, 6.58], [8.37, 8.49, 7.07], [6.16, 9.97, 7.58], [6.15, 7.31, 8.13], [3.92, 8.8, 8.63], [3.94, 6.14, 9.13], [6.19, 11.77, 9.59], [6.16, 9.12, 10.14], [6.18, 6.41, 10.66], [4.0, 8.02, 11.15], [8.1, 9.16, 11.83], [6.08, 12.06, 12.1], [4.98, 6.53, 13.05], [4.9, 9.24, 13.37], [7.16, 7.86, 14.0], [7.14, 10.51, 14.4], [4.93, 4.83, 15.03], [4.95, 7.55, 15.53], [4.95, 10.19, 16.1], [7.16, 8.72, 16.59], [2.74, 7.26, 17.16], [4.95, 5.77, 17.63], [4.95, 8.43, 18.15], [7.18, 6.96, 18.64], [7.17, 9.61, 19.18], [2.75, 8.13, 19.69], [4.97, 6.64, 20.19], [4.97, 9.32, 20.72], [7.2, 7.85, 21.23], [7.19, 10.51, 21.75], [4.97, 4.87, 22.25], [4.99, 7.55, 22.76], [2.34, 6.25, 12.14]]}, "run_times": ["search for forms and paths on the learned potential PET-MAD, 26 runs (107 to 144 atoms): 2 to 4,527 s each on 8 vCPUs (AMD EPYC, AMD EPYC 9755, Intel Xeon).", "search for forms and paths on the learned potential PET-MAD, 3 runs (143 to 145 atoms): 64 to 6,262 s each on 16 vCPUs (AMD EPYC, AMD EPYC 9755).", "force constants on the learned potential PET-MAD, from which DFT's optimiser starts, 24 runs (143 to 144 atoms): 44 to 397 s each on 8 vCPUs (AMD EPYC, AMD EPYC 9755, Intel Xeon).", "r²SCAN relaxations of forms, paths and saddles in the DFT code, 33 runs (143 to 144 atoms): 16 to 220 s each on one H100.", "r²SCAN single point, with a search for lower electronic states, in the DFT code, 20 runs (107 to 144 atoms): 47 to 82 s each on one H100.", "PBEsol stresses of the perfect crystal, for its lattice, in the DFT code (1 atoms): 5 s on 16 vCPUs (AMD EPYC).", "PBEsol single point, with a search for lower electronic states, in the DFT code, 5 runs (143 to 144 atoms): 21 to 27 s each on one H100.", "RPBE stresses of the perfect crystal, for its lattice, in the DFT code (1 atoms): 5 s on 16 vCPUs (AMD EPYC).", "RPBE single point, with a search for lower electronic states, in the DFT code, 5 runs (143 to 144 atoms): 24 to 34 s each on one H100.", "r²SCAN single point, with a search for lower electronic states, in the DFT code, 2 runs (108 to 144 atoms): 49 to 57 s each on one H200.", "PBEsol single point, with a search for lower electronic states, in the DFT code (144 atoms): 24 s on one H200.", "RPBE single point, with a search for lower electronic states, in the DFT code (144 atoms): 25 s on one H200.", "r²SCAN relaxations of forms, paths and saddles in the DFT code, 5 runs (107 to 108 atoms): 376 to 874 s each on 8 vCPUs (AMD EPYC 9755).", "PBEsol single point, with a search for lower electronic states, in the DFT code, 4 runs (107 to 108 atoms): 214 to 252 s each on 8 vCPUs (AMD EPYC, AMD EPYC 9755).", "RPBE single point, with a search for lower electronic states, in the DFT code, 4 runs (107 to 108 atoms): 233 to 444 s each on 8 vCPUs (AMD EPYC, AMD EPYC 9755)."]}